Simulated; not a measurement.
{"formula": "LaAu3", "space_group": "Fm-3m", "property": "plasma frequency and Fermi velocity", "method": {"name": "r²SCAN", "program": "The DFT code and BoltzTraP2 26.3.1", "known_error": "In our tests on 28 metals, its plasma frequencies missed the measured ones by 13% in the median and were mostly too high, most of all in the magnets Fe and FeSn, at 1.7 and 2.6 times the measured."}, "notes": ["BoltzTraP2 interpolated the bands from 511 irreducible k-points. The sums over the Fermi surface are at 300 K, without spin–orbit coupling. The plasma frequency is Drude's, unscreened. All electrons are taken to have one mean free path λ, which isn't calculated. Correlations that make electrons heavier are left out."], "caution": "The crystal's structure or ground state is in some doubt; see the notes after the results.", "values": {"plasma_frequency_eV": 4.8, "rms_fermi_velocity_1e5_m_per_s": 9.01, "resistivity_times_mean_free_path_1e-16_ohm_m2": 19.6}, "structure": {"cell": {"a": 7.102}, "sites": [["La", "4a", 0, 0, 0], ["Au", "4b", 0.5, 0.5, 0.5], ["Au", "8c", 0.25, 0.25, 0.25]], "relaxed_in": "r²SCAN", "starting_structure": "a calculated one from the Alexandria database"}, "ground_state": {"method": "r²SCAN", "program": "dft", "energy_above_hull_meV_per_atom": 69, "magnetic_order": "none"}, "notes_on_the_results": {"notes": ["On their own k-mesh, these sums have 0.24 states per eV and atom at the Fermi level.", "The remaining notes are on the crystal's structure and ground state.", "The crystal lies 69 meV per atom above another structure of this formula, one from our own calculations in space group P2_1/m."]}, "run_times": {"this_property": ["r²SCAN single point with band energies, 7 runs (4 atoms, 8×8×8 k-mesh): from 4 s (bands at 35 k-points) to 10 s (bands at 320 k-points) on 4 vCPUs (AMD EPYC), summing to 51 s.", "BoltzTraP2, band interpolation and Boltzmann transport, 4 runs (4 atoms, 4 bands): from 8 s (195 irreducible k-points) to 12 s (511 irreducible k-points) on 4 vCPUs (Intel Xeon), summing to 39 s.", "Together these used 6.0 vCPU-minutes."]}}